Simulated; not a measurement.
{"formula": "AuAlS2", "space_group": "R-3m", "property": "large polarons", "method": {"name": "r²SCAN, by Fröhlich's model and Feynman's solution of it, from the band masses, the Born charges and the vibrations at Γ", "program": "dft", "known_error": "In our tests on six simple semiconductors and halides, the electrons' coupling lay within 20% of the value that follows from measurements in five (listed by Devreese, arXiv:cond-mat/0004497) and was half of it in CuCl (whose measured phonon we took from memory), and holes, edges of d or f bands and compounds of Pb, Bi or Po weren't tested."}, "notes": ["Spin–orbit coupling is left out. Where an edge is made of the levels of Au, other than s levels, it can change that carrier's mass severalfold, and the other values change with the mass.", "Masses are in electron masses, at the polar phonons' energy from each band edge, and α is the Fröhlich coupling. The model leaves out short-range forces, which can trap a carrier whatever its α.", "Here k is in the reciprocal vectors of the cell that is given.", "The remaining notes are on the crystal's structure and ground state.", "The gap in r²SCAN is typically 20 to 30% too narrow, by our tests."], "structure": {"cell": {"a": 3.541, "c": 21.426}, "sites": [["Au", "3a", 0, 0, 0], ["Al", "3b", 0, 0, 0.5], ["S", "6c", 0, 0, 0.1074]], "relaxed_in": "r²SCAN", "starting_structure": "a calculated one from the Open Quantum Materials Database"}, "values": {"electron_frohlich_coupling": 0.38, "electron_polaron_binding_meV": 20, "electron_polaron_mass_m_e": 0.35, "hole_frohlich_coupling": 0.565, "hole_polaron_binding_meV": 29, "hole_polaron_mass_m_e": 0.71, "mean_longitudinal_polar_phonon_meV": 51}, "ground_state": {"method": "r²SCAN", "program": "dft", "energy_above_hull_meV_per_atom": 0, "magnetic_order": "none"}, "notes_on_the_results": {"notes": ["ε∞ is 7.03 and ε₀ is 9.71, and 1/ε∞ − 1/ε₀, as a mean over directions, is 0.0402. The longitudinal polar modes that screen most lie between 48 and 62 meV.", "Electrons, at the zone-boundary point k = (0.5, 0, 0.5): the conductivity mass is 0.32, and α uses ⟨√m⟩² = 0.35. Summed over the polar modes, α is 0.38, and with a mean phonon of 52 meV the length √(ħ/2mω) is 14.5 Å. The polaron is bound by 19.7 meV, and its mass is 0.35. With the band's anisotropy, the coupling is taken to add to the polaron's mass as α = 0.44 would in a round band. By direction and band, the masses run from about 0.20 to 0.80 or more, so one mass stands for them only roughly.", "Holes, at a point near k = (0, 0.15, 1.03): the conductivity mass is 0.63, and α uses ⟨√m⟩² = 0.72. Summed over the polar modes, α is 0.57, and with a mean phonon of 51 meV the length √(ħ/2mω) is 10.2 Å. The polaron is bound by 29.2 meV, and its mass is 0.71. With the band's anisotropy, the coupling is taken to add to the polaron's mass as α = 0.66 would in a round band. By direction and band, the masses run from about 0.37 to 2.2 or more, so one mass stands for them only roughly."]}, "run_times": {"this_property": ["r²SCAN DFPT Γ-point phonons, permittivity and Born charges with their ground state (4 atoms, 242 k-points, further k-points of its own for the field's response): 26 s on 4 vCPUs (AMD EPYC).", "r²SCAN single point with band energies, 5 runs (4 atoms, 196 k-points): from 4 s (bands at 1 k-point) to 11 s (bands at 197 k-points) on 4 vCPUs (AMD EPYC), summing to 34 s.", "Together these used 4.0 vCPU-minutes."]}}